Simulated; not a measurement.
{"formula": "La4IrAsS2", "space_group": "P2/m", "property": "Mössbauer parameters", "of": {"nucleus": "193Ir"}, "method": {"name": "r²SCAN+rVV10", "program": "dft", "known_error": "These runs use's own PAW data, which differ from the ground state's."}, "notes": ["Spin–orbit coupling is left out, which can move the gradients at and beside Ir. In our tests it moved some heavy elements' by next to nothing, and Bi's in Bi₂Se₃ by over half."], "values": {"sites": {"Ir": {"isomer_shift_mm_per_s": 3.75, "quadrupole_splitting_mm_per_s": 5.15, "Vzz_1e21_V_per_m2": 33.1, "asymmetry": 0.24, "Vzz_axis": "towards a neighbouring La"}}}, "structure": {"cell": {"a": 7.329, "b": 4.205, "c": 7.368, "beta": 108.13}, "sites": [["La", "2m", 0.2385, 0, 0.7644], ["La", "2n", 0.2463, 0.5, 0.2442], ["Ir", "1a", 0, 0, 0], ["As", "1f", 0, 0.5, 0.5], ["S", "1e", 0.5, 0.5, 0], ["S", "1g", 0.5, 0, 0.5]], "relaxed_in": "r²SCAN+rVV10", "starting_structure": "a calculated one from the Alexandria database"}, "ground_state": {"method": "r²SCAN+rVV10", "program": "dft", "energy_above_hull_meV_per_atom": 64, "magnetic_order": "none", "kind_of_order_is_decided_in_this_method": false}, "notes_on_the_results": {"notes": ["The parameters are for atoms at rest. Velocities are for the γ ray of 73 keV. The splitting has the sign of eQVzz, for the ground level's tabulated quadrupole moment Q of +751 mb (Stone, IAEA, INDC(NDS)-0833, 2021).", "By Löwdin's projections in the DFT code, Ir's d orbitals hold 8.16 electrons, and dxy + dx²−y² − (dxz + dyz)/2 − dz² is +0.09, with z along the axis of Vzz. These counts move charge from anions to cations, so they compare only between sites with like neighbours, and to about 0.03 electron. A positive imbalance makes Vzz more positive, but uneven p orbitals, which aren't counted, often outweigh it.", "The isomer shift is against Ir metal, from the density at the nucleus by a straight line that is fitted to the measured shifts of 7 sites. So few sites make the known error itself unsure, and five of them are complex ions, which we calculated in salts of our own choice."]}, "run_times": {"this_property": ["r²SCAN+rVV10 single point with electric field gradients (8 atoms, 1,760 k-points): 70 s on 16 vCPUs (Intel Xeon).", "r²SCAN+rVV10 single point with electric field gradients on a coarser k-mesh as a check (8 atoms, 864 k-points): 78 s on 4 vCPUs (Intel Xeon).", "r²SCAN+rVV10 single point (8 atoms, 384 k-points): 17 s on 16 vCPUs (AMD EPYC).", "Together these used 28 vCPU-minutes."]}}